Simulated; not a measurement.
{"formula": "C7H10N2O6", "space_group": "C2/c", "property": "electric field gradients and quadrupole couplings", "method": {"name": "r²SCAN+rVV10", "program": "dft", "known_error": "In our tests on 74 crystals, 83 quadrupole couplings of various elements lay typically 10% from the measured ones, and within 25% four times in five, though small ones can be far off."}, "notes": ["The gradients are for atoms at rest. Vzz is the tensor's principal value of largest size. A coupling is the size of eQVzz/h, for the isotope's tabulated quadrupole moment Q (Stone, IAEA, INDC(NDS)-0833, 2021). A site's number counts its element's sites in the structure's order.", "Our tests had no ²H, and no ¹⁴N in a molecule. Where water or a CH₃, NH₃ or NH₄ group turns, a measured coupling is an average, and can be far smaller.", "The remaining notes are on the crystal's structure and ground state.", "In a crystal of molecules, the gap in r²SCAN+rVV10 was typically 35 to 45% narrower than by G₀W₀ in our tests."], "caution": "Some of these results are doubtful; see the notes after them.", "structure": {"cell": {"a": 14.577, "b": 4.711, "c": 12.981, "beta": 114.82}, "sites": [["C", "4e", 0, 0.0741, 0.25], ["C", "8f", 0.0884, 0.1071, 0.7587], ["C", "8f", 0.1451, 0.3865, 0.0335], ["C", "8f", 0.2336, 0.2875, 0.1384], ["H", "8f", 0.0091, 0.2745, 0.9345], ["H", "8f", 0.0208, 0.2108, 0.3245], ["H", "8f", 0.1823, 0.1005, 0.4029], ["H", "8f", 0.2137, 0.3088, 0.2103], ["H", "8f", 0.2452, 0.0614, 0.1283], ["O", "8f", 0.0651, 0.2296, 0.0119], ["O", "8f", 0.0803, 0.2957, 0.6881], ["O", "8f", 0.1498, 0.4145, 0.4757], ["N", "8f", 0.1771, -0.0512, 0.3449]], "relaxed_in": "r²SCAN+rVV10", "starting_structure": "a measured one from the Crystallography Open Database"}, "values": {"sites": {"C1": {"Vzz_1e21_V_per_m2": -1.41, "asymmetry": 0.99}, "C2": {"Vzz_1e21_V_per_m2": 3.57, "asymmetry": 0.39}, "C3": {"Vzz_1e21_V_per_m2": 3.84, "asymmetry": 0.66}, "C4": {"Vzz_1e21_V_per_m2": 2.77, "asymmetry": 0.29}, "H1": {"Vzz_1e21_V_per_m2": 2.23, "asymmetry": 0.1, "isotope": "2H", "quadrupole_coupling_size_MHz": 0.154, "highest_NQR_line_MHz": 0.119}, "H2": {"Vzz_1e21_V_per_m2": 2.58, "asymmetry": 0.05, "isotope": "2H", "quadrupole_coupling_size_MHz": 0.178, "highest_NQR_line_MHz": 0.136}, "H3": {"Vzz_1e21_V_per_m2": 3.17, "asymmetry": 0.17, "isotope": "2H", "quadrupole_coupling_size_MHz": 0.219, "highest_NQR_line_MHz": 0.174}, "H4": {"Vzz_1e21_V_per_m2": 2.68, "asymmetry": 0.08, "isotope": "2H", "quadrupole_coupling_size_MHz": 0.185, "highest_NQR_line_MHz": 0.143}, "H5": {"Vzz_1e21_V_per_m2": 2.66, "asymmetry": 0.05, "isotope": "2H", "quadrupole_coupling_size_MHz": 0.184, "highest_NQR_line_MHz": 0.14}, "O1": {"Vzz_1e21_V_per_m2": 12.5, "asymmetry": 0.24, "isotope": "17O", "quadrupole_coupling_size_MHz": 7.76, "highest_NQR_line_MHz": 2.3}, "O2": {"Vzz_1e21_V_per_m2": -13.1, "asymmetry": 0.54, "isotope": "17O", "quadrupole_coupling_size_MHz": 8.11, "highest_NQR_line_MHz": 2.32}, "O3": {"Vzz_1e21_V_per_m2": -14.3, "asymmetry": 0.18, "isotope": "17O", "quadrupole_coupling_size_MHz": 8.88, "highest_NQR_line_MHz": 2.65}, "N": {"Vzz_1e21_V_per_m2": -7.04, "asymmetry": 0.39, "Vzz_axis": "at 89° to the line to its nearest atom, an H", "isotope": "14N", "quadrupole_coupling_size_MHz": 3.48, "highest_NQR_line_MHz": 2.95}}}, "ground_state": {"method": "r²SCAN+rVV10", "program": "dft", "energy_above_hull_meV_per_atom": 139, "magnetic_order": "none"}, "notes_on_the_results": {"notes": ["By Löwdin's projections, N's p orbital along the axis of Vzz holds 1.59 electrons, and the two across it 1.24 each on average. These counts move charge from anions to cations, so they compare only between sites with like neighbours, and to about 0.03 electron. In our tests such counts followed large changes of a gradient, but not always those of about 10%.", "Where the asymmetry is near 1, Vzz's sign and axis say little.", "The remaining notes are on the crystal's structure and ground state.", "Its volume ends 9% smaller and its cell's c ends 9% shorter than in the measured structure from which it began. The calculation leaves out thermal and zero-point expansion."]}, "run_times": {"this_property": ["r²SCAN+rVV10 single point with electric field gradients (50 atoms, 120 k-points): 18 s on 16 vCPUs (Intel Xeon).", "r²SCAN+rVV10 single point (50 atoms, 120 k-points): 12 s on 16 vCPUs (AMD EPYC).", "Together these used 8.0 vCPU-minutes."]}}